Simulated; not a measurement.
{"material": "amorphous Ta₃₁Ti₃₁Bi₁₇Te₂₁ oxide", "nominal_atomic_percent": {"Bi": 5.54, "O": 67.43, "Ta": 10.1, "Te": 6.84, "Ti": 10.1}, "how_its_cells_were_made": "The learned potential PET-MAD-S 1.6 cooled 6 melts of about 102 atoms (starting temperature 4100 to 4400 K) at 90 to 97 K/ps, with its pressure corrected to DFT's, to 45% of their starting temperature, and then to 300 K in a few ps. VASP, in r²SCAN+rVV10 without spin, then relaxed each glass's atoms and volume at 0 K. Springs kept the hot anions from pairing. So fast a quench leaves more disorder than a real glass has, and the composition may really crystallise or unmix.", "cell": "Number 1 of 6. One cell's values scatter about the glass's.", "atoms_in_the_cell": {"Bi": 6, "O": 68, "Ta": 10, "Te": 7, "Ti": 10}, "structure": {"method": "A learned potential's quench, last relaxed in r²SCAN+rVV10 by our DFT code.", "cubic_cell_side_angstrom": 11.294, "positions_angstrom": {"Bi": [[8.2, 0.58, 1.67], [5.22, 9.57, 3.78], [9.22, 4.15, 9.35], [3.24, 2.59, 10.76], [10.84, 8.7, 7.06], [1.05, 2.71, 7.58]], "O": [[2.59, 6.88, 9.19], [1.39, 0.44, 10.86], [10.86, 5.62, 10.66], [2.42, 1.72, 2.59], [2.01, 4.96, 10.72], [4.12, 0.48, 3.91], [6.63, 10.82, 10.44], [9.23, 9.75, 1.91], [10.03, 2.88, 3.14], [0.05, 0.78, 2.0], [4.43, 0.72, 0.98], [1.36, 11.11, 4.49], [8.09, 2.99, 5.13], [8.15, 9.79, 7.91], [4.64, 1.32, 9.7], [2.89, 3.85, 7.3], [8.13, 1.08, 8.94], [8.96, 3.12, 7.46], [7.59, 4.4, 2.88], [4.01, 7.91, 5.51], [2.78, 5.42, 5.27], [6.14, 7.69, 3.02], [9.9, 0.25, 4.21], [11.2, 7.59, 8.77], [6.17, 8.48, 0.27], [9.55, 0.22, 11.14], [5.18, 4.88, 4.27], [6.01, 8.54, 7.48], [2.88, 1.26, 6.45], [1.19, 6.76, 1.3], [11.05, 2.27, 9.53], [8.83, 8.94, 10.49], [3.2, 6.49, 3.09], [4.12, 9.27, 1.77], [0.35, 4.73, 8.14], [3.74, 9.93, 10.59], [0.41, 6.63, 4.24], [0.67, 2.98, 0.71], [6.62, 3.12, 8.81], [1.56, 9.27, 0.78], [8.3, 7.15, 1.42], [5.86, 0.76, 7.65], [6.14, 2.0, 3.16], [6.94, 1.88, 0.29], [3.84, 6.9, 0.65], [7.8, 5.55, 8.56], [6.37, 10.61, 2.02], [10.62, 10.52, 8.78], [3.48, 3.07, 4.54], [1.48, 8.03, 6.38], [9.49, 2.6, 0.59], [9.83, 6.94, 6.26], [2.49, 1.95, 8.88], [6.92, 9.86, 5.09], [4.23, 3.59, 2.0], [10.32, 5.17, 1.82], [2.74, 10.63, 8.42], [5.83, 3.03, 6.04], [1.62, 4.34, 2.57], [5.36, 6.59, 9.71], [4.5, 4.29, 10.02], [5.18, 5.34, 7.19], [7.95, 4.78, 11.29], [2.1, 8.64, 3.52], [7.93, 0.61, 6.29], [4.54, 10.35, 6.63], [10.6, 4.34, 5.43], [0.84, 2.36, 4.51]], "Ta": [[6.47, 3.5, 4.16], [5.29, 10.22, 0.42], [0.83, 6.05, 9.32], [7.38, 2.21, 7.06], [2.21, 7.19, 4.83], [8.83, 4.12, 1.45], [8.95, 10.63, 9.45], [6.02, 5.07, 8.79], [6.7, 10.39, 6.82], [2.62, 8.02, 1.78]], "Te": [[11.26, 10.66, 3.27], [4.15, 8.58, 7.29], [6.33, 6.96, 1.34], [1.86, 10.03, 10.21], [9.64, 8.33, 0.77], [10.12, 2.39, 4.96], [10.01, 5.96, 4.7]], "Ti": [[3.42, 4.6, 3.29], [4.04, 4.25, 6.09], [3.81, 0.7, 7.98], [0.72, 5.1, 0.94], [0.83, 2.57, 2.57], [2.58, 1.24, 4.66], [3.71, 6.03, 10.37], [11.03, 1.54, 11.11], [4.35, 1.68, 2.47], [6.52, 1.42, 9.94]]}}, "density": {"method": "The volume that VASP's r²SCAN+rVV10 gave after the learned potential's quench.", "known_error": "It was 4% from the measured density (root mean square) in 45 oxide glasses and dense films.", "g_per_cm3": 6.37}, "thermal_conductivity": {"method": "Calculated by the harmonic theory of Allen and Feldman, in r²SCAN+rVV10 without spin, by our plane-wave PAW DFT code. That relaxed the cell's atoms again at its volume, to 0.003 eV/Å, and found its force constants by perturbation theory, at 500 eV and Γ. They were interpolated to 4×4×4 wavevectors, with the long-ranged forces of the Born charges. A mode's diffusivity sums its couplings to the others by the heat flux, and we gave that sum's delta function a Gaussian's standard deviation of 1 meV, which is four spacings of the lower half of the modes. The modes have Bose–Einstein statistics, and the structure is frozen at every temperature. Anharmonicity, the long free paths of sound waves, any electrons' heat and a film's interfaces are left out.", "known_error": "It usually reads low, and it failed its check on films. For about 55 bulk oxide glasses at room temperature, it gave a median 0.8 of the measured value, and 0.65 to 1.1 for eight in ten. About a quarter of those were measured as diffusivities, which we multiplied by our own heat capacities. For 19 oxide and nitride films the median was 0.8 too, but that range was 0.5 to 1.6, and it predicted the changes between one laboratory's films no better than assuming none. In–Zn and In–Ga–Zn oxides read 0.45 to 0.75, and no oxide of Hf or Zr could be checked. Other temperatures are nearly unchecked, and the cold values can be much lower still, as Si₃N₄'s was at 100 K.", "at_300_k_w_per_m_k": 0.597, "along_x_y_and_z_at_300_k_w_per_m_k": [0.62, 0.53, 0.639], "by_temperature_w_per_m_k": {"100 K": 0.296, "150 K": 0.408, "200 K": 0.491, "250 K": 0.552, "300 K": 0.597, "400 K": 0.654, "500 K": 0.687, "600 K": 0.706}}, "dielectric_response": {"method": "Perturbation theory in r²SCAN+rVV10 by our DFT code, on a shifted 2×2×2 mesh, with the ions' part from the harmonic modes at Γ. One soft mode can dominate that part in a cell.", "known_error": "These weren't themselves checked against measurements. In 356 oxide cells both constants were a median 2% above those of a method in VASP, whose static constant erred by about 25% against measured oxides. That one was 1.6 to 1.8 times too high for five of nine films with much La or Zr, and only 0.4 to 0.6 of the four highest measured constants, those of Nb₂O₅, SrTa₂O₆, LaLuO₃ and a bismuth borate.", "electronic_dielectric_constant": 4.69, "static_dielectric_constant": 25.2, "mean_born_charges_e": {"Bi": 4.55, "O": -2.43, "Ta": 6.0, "Te": 4.09, "Ti": 4.95}}, "run_times": ["r²SCAN+rVV10 relaxation, perturbation theory with a field and Allen–Feldman sums in our DFT code (101 atoms): 755 s on 16 vCPUs (AMD EPYC)."]}